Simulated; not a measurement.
{"formula": "NbNiRu2", "space_group": "P4/mmm", "property": "plasma frequency and Fermi velocity", "method": {"name": "r²SCAN", "program": "The DFT code and BoltzTraP2 26.3.1", "known_error": "In our tests on 28 metals, its plasma frequencies missed the measured ones by 13% in the median and were mostly too high, most of all in the magnets Fe and FeSn, at 1.7 and 2.6 times the measured."}, "notes": ["BoltzTraP2 interpolated the bands from 322 irreducible k-points. The sums over the Fermi surface are at 300 K, without spin–orbit coupling. The plasma frequency is Drude's, unscreened. All electrons are taken to have one mean free path λ, which isn't calculated. Correlations that make electrons heavier are left out."], "values": {"plasma_frequency_eV": 6.14, "rms_fermi_velocity_1e5_m_per_s": 4.86, "resistivity_times_mean_free_path_1e-16_ohm_m2": 7.23, "lowest_plasma_frequency_eV": 5.71, "highest_plasma_frequency_eV": 6.35, "resistivity_times_mean_free_path_along_best_axis_1e-16_ohm_m2": 6.73, "resistivity_times_mean_free_path_along_worst_axis_1e-16_ohm_m2": 8.51}, "structure": {"cell": {"a": 3.836, "c": 3.721}, "sites": [["Nb", "1a", 0, 0, 0], ["Ni", "1c", 0.5, 0.5, 0], ["Ru", "2e", 0, 0.5, 0.5]], "relaxed_in": "r²SCAN", "starting_structure": "a calculated one from the Alexandria database"}, "ground_state": {"method": "r²SCAN", "program": "dft", "energy_above_hull_meV_per_atom": 0, "magnetic_order": "none"}, "notes_on_the_results": {"notes": ["The plasma frequency is 6.35 eV in the ab plane and 5.71 along c, with a root mean square of 6.14. On their own k-mesh, these sums have 0.84 states per eV and atom at the Fermi level.", "The resistivity times λ is 6.73 × 10⁻¹⁶ Ω m² in the ab plane and 8.51 along c, with a harmonic mean of 7.23."]}, "run_times": {"this_property": ["r²SCAN single point with band energies, 3 runs (4 atoms, 800 k-points): from 10 s (bands at 135 k-points) to 16 s (bands at 320 k-points) on 4 vCPUs (AMD EPYC), summing to 39 s.", "BoltzTraP2, band interpolation and Boltzmann transport, 2 runs (4 atoms, 6 bands): 9 s (135 irreducible k-points) and 10 s (322 irreducible k-points) on 4 vCPUs (AMD EPYC).", "Together these used 3.9 vCPU-minutes."]}}